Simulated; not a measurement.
{"formula": "Ge", "space_group": "Fd-3m", "property": "the electronic and static permittivities, Born charges and optical vibrations at Γ", "method": {"name": "the dielectric response, starting from the crystal as relaxed in r²SCAN+D3", "program": "our DFT code", "run_in": "r²SCAN+D3", "as_run": ["Our DFT code calculated the response to a field and the vibrations at Γ by perturbation theory in r²SCAN+D3, for the relaxed crystal. The k-mesh may be coarse for the vibrations. It wasn't refined further, since a small error in their forces would change the static permittivity by under 4%."], "by_quantity": ["birefringence: r²SCAN+D3, of the electrons alone, at long wavelengths; in size", "refractive index: r²SCAN+D3, of the electrons alone, at long wavelengths"], "in_general": "Perturbation theory gives the electronic permittivity and, except in most magnets, the Born charges. Where it can't take the ground state's functional, another stands in. Harmonic vibrations give the ions' part. Against measurements, r²SCAN's electronic permittivity was typically 5% off (HSE06's 2%), at worst 31% high or 66% low, and the top frequency 3%. Across 120 crystals, r²SCAN's static permittivity was typically 4% off below 20, and 21% above. Our DFT code gives the electrons' response and force constants. A repeat uses VASP. Our own scripts take slopes where runs give only forces or Berry phases, impose symmetry and sum rules, find the modes, and apply Gonze and Lee's formulas.", "caveats": ["In our tests r²SCAN's ε∞ was 7% above measurement in GaAs, but 29% in Cu₂O, whose band edge has d states."]}, "notes": ["The Born charges are zero by symmetry."], "caution": "Some of these results are doubtful; see the notes after them.", "structure": {"origin_choice": 2, "cell": {"a": 5.648}, "sites": [["Ge", "8a", 0.125, 0.125, 0.125]], "relaxed_in": "r²SCAN+D3", "starting_structure": "a measured one from the Crystallography Open Database"}, "values": {"electronic_permittivity": 16.85, "static_permittivity": 16.9, "refractive_index": 4.105, "birefringence": 0, "lowest_optical_vibration_at_Γ_in_cm⁻¹": 301, "highest_vibration_at_Γ_without_the_longitudinal_shift_in_cm⁻¹": 301, "highest_vibration_at_Γ_with_the_longitudinal_shift_in_cm⁻¹": 301}, "notes_on_the_results": {"notes": ["Our DFT code calculated the response to a field and the vibrations at Γ by perturbation theory in r²SCAN+D3, for the relaxed crystal. The k-mesh may be coarse for the vibrations. It wasn't refined further, since a small error in their forces would change the static permittivity by under 4%.", "Electronic permittivity ε∞, with the ions held: 16.85. Well below the gap and above the vibrations, the mean gives a refractive index of 4.105. In r²SCAN+D3, whose gaps are usually too narrow, the least direct gap is only 0.49 eV, so the index and the figures that follow from it may be too large. In our tests r²SCAN's ε∞ was 7% above measurement in GaAs, but 29% in Cu₂O, whose band edge has d states.", "No vibration is polar, so the static permittivity is the same.", "Optical vibrations at Γ in cm⁻¹: 301 (×3)."], "on_the_method": {"caveats": ["In r²SCAN+D3, whose gaps are usually too narrow, the least direct gap is only 0.49 eV, so the index and the figures that follow from it may be too large."]}}, "run_times": {"this_calculation": ["Our DFT code, r²SCAN+D3 DFPT Γ-point phonons, permittivity and Born charges with their ground state (2 atoms, 1,024 k-points, 4,704-point non-uniform k-mesh for the field's response in a reduced basis): 6.5 min on 4 vCPUs (Intel Xeon)."]}}